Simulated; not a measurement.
{"film": "amorphous In–Ga–Zn oxide (In:Ga:Zn = 1:3:2)", "defect": "an oxygen vacancy", "series": "Oxygen vacancies in amorphous In–Ga–Zn oxide (In:Ga:Zn = 1:3:2), from site to site", "method": "Plane-wave PAW DFT in our DFT code, at the one k-point (¼, ¼, ¼) and at the film's own fixed lattice. r²SCAN found the structures, with the middle of a smooth cutoff at 330 eV in the searches and then at 540 eV. HSE06, DD-PBE0 and HISS are single points at those structures, at 510 eV. DD-PBE0 has 1/ε∞ = 0.294 of exact exchange, by the film's calculated ε∞, and HISS is a double range-separated hybrid. An even number of electrons was relaxed without spin, and then tested for a lower magnetic state in r²SCAN, but in the hybrids only at saddles with a narrow gap. \"HSE06, relaxed\" is no single point, but has each structure converged again in HSE06. At each charge DFT relaxed starting structures about the site, and for a full shell that stayed there a learned potential proposed more. The lowest form at the site was taken, which needn't be the lowest in the cell. Where hops were searched, it then settled, step by step, into any lower minimum that it reaches with its electrons kept, either over less than 0.2 eV or, if that minimum is no hop away, by a way no higher than its lowest hop. Values are for the settled form unless they say otherwise. A vacancy lies at that O site of the perfect film which is left over when all O are matched to those by the least movement, so it can move while trapped electrons stay on some of the same metals. An ionised one often settles at another site, and its main level then includes that move. Annealing, which wasn't done, would let an ionised one find lower sites and the glass close up further about it, and so raise its levels. A formation energy has the Fermi level at the conduction edge, counts O from ½O₂ and H from ½H₂ at rest, and has Kumagai and Oba's correction for a charge's images. A level (q/q′) is the Fermi level at which those charges tie. Levels are counted from the same method's conduction edge in the perfect cell, with its atoms at rest, so a negative one is in the gap and a positive one in the band. That edge is at Γ, from a 2×2×2 mesh. Electrons that spread over more than a quarter of the atoms are the band's, and give no value. Atoms' shares and charges, lengths and harmonic wavenumbers are r²SCAN's. A free energy adds the ideal gas and three modes for each atom that comes or goes, and no other change in the film's vibrations or edges. To see whether the glass itself had relaxed, each full shell's form was undone, with any missing O put back in the best of up to 25 holes. A form one hop away wasn't, and may include such a gain. It's the end of one of the lowest few hops, and others may end lower. In, Ga and Zn count as bonded to O within 2.65, 2.35 and 2.5 Å, and to H within 2.45, 2.2 and 2.25. A bond to O is broken or made if it passes that by 0.15 Å on both sides. Coordinates are in Å from the O, the vacant site, the H or the middle of two H.", "film's_making": "The film is modelled by 8 cubic, periodic and stoichiometric cells of 168 atoms, with no surface and no hydrogen of their own. A learned potential cooled each from a melt, at 10 K/ps from 1,900 to 700 K, at no pressure. r²SCAN relaxed the cells to zero pressure, though a cube keeps a shear stress of about 1 GPa, and aged them: it put a vacancy (neutral, and +2) or a proton at each O, or a hydride beside each metal atom, relaxed, undid that and relaxed again, and kept any form that was over 0.04 eV lower with no O–O or metal–metal bond. A wider search can still find lower ones. A sputtered or ALD film isn't made so, and its structure may differ.", "known_errors": "At 34 sites r²SCAN's search was repeated with twice the effort and another seed. Of their 60 forms, 49 kept their energy within 0.05 eV. Seven came out lower, by up to 0.4 eV (about 30% of r²SCAN's gap), and four higher, by up to 0.75. Forms in five compositions were relaxed again in cells eight times as large, in r²SCAN at the lower cutoff and with no new search. Some bare vacancies then gave their electrons to the band, and fell by 0.4 to 1.5 eV (30% of r²SCAN's gap or more), so the small cell can hold forms that a film wouldn't. They were all three neutral ones whose filled level lay within 0.3 eV of the conduction edge, three of 13 from there to 0.7, and seven of nine at +1 within 0.6, but none of 13 deeper forms. With electrons kept at the defect, 39 levels moved by 0.05 eV (root mean square; 4% of that gap), and 81 formation energies by 0.06, but 20 others, in which more than five atoms move over 0.5 Å, by 0.18 (15%). At the same structures, 16 r²SCAN levels differed in VASP by 0.04 eV, and 40 formation energies by 0.07 (root mean squares; 3 and 5% of the gap). From each method's conduction edge, 29 levels lay on average 0.57 eV higher in r²SCAN than in the RPA with G₀W₀'s edge, and 0.40 higher in HSE06 (19 and 14% of G₀W₀'s gap). DD-PBE0's and HISS's differed from the RPA's by 2 and 5% of it (root mean squares), though their gaps are 17% wider. Where the ionised vacancy barely stays at its site, how far it settles depends on the search. ", "lab_check": "We found no measured thermodynamic level or formation energy of this defect in an amorphous film, so those and their trends with composition are unchecked. In crystalline ZnO, each method makes the vacancy deep, with no stable +1 charge, as is observed. Its filled level's depth there was 32% (1.0 eV) less than its absorption peak's energy in HSE06, which misses our bar of 0.8 eV, and 9 to 11% less in DD-PBE0 and HISS. With no bar set, 53 neutral vacancies' filled levels in amorphous InGaZnO₄ were compared with the mean optical depths of states in two sorts of transistor, which were put down to vacancies only by comparison with DFT. On average HSE06's were 17 and 31% too shallow, DD-PBE0's 36 and 13% too deep, and HISS's within 15%. HSE06's gap of amorphous InGaZnO₄ is 21% under measured ones, and DD-PBE0's and HISS's are 8 to 9% over.", "cell": {"atoms": "In12 Ga36 Zn24 O96", "side_Å": 12.93, "film's_density_g/cm³": 5.48}, "site": "cell 7, site 80 (In2Ga), an O that was chosen at random, apart from its cell's others", "that_O_in_the_perfect_film": {"its_metals_(and_how_many_O_each_has)": "Ga at 1.87 Å (4 O), In at 2.07 Å (6 O), In at 2.07 Å (5 O)", "Bader_charge_e": -1.31, "electron's_potential_energy_over_the_mean_at_O_eV": 0.33, "atoms_within_3.5_Å_xyz": "O 0.00 0.00 0.00; Ga 0.05 -0.86 1.65; In 0.28 -1.66 -1.21; In -0.16 2.03 -0.41; O 0.78 -2.42 0.86; O -1.70 -1.12 2.08; O 1.45 2.00 -1.75; O 0.96 0.11 2.90; O -1.47 2.43 1.14; O -0.36 -0.40 -3.04; O 2.20 -1.19 -2.06; O -1.55 2.04 -2.04; Zn 1.34 0.57 -3.05; Ga -2.01 0.40 -2.70; O 3.20 1.00 0.72; O 1.16 3.12 1.01"}, "cell's_gap_eV": {"r²SCAN": 1.64, "HSE06": 2.83, "DD-PBE0": 3.98, "HISS": 3.75, "HSE06, relaxed": 2.88}, "calculated_static_permittivity_in_the_correction": 11.3, "charges": [{"charge": "+2", "starting_structures": "29, of which 6 went to another place or bonding", "film's_change": {"furthest_move": "Ga by 0.97 Å", "move_over_0.5_Å": "1 Ga, 1 In and 4 O", "bonds_broken": "1 Ga–O", "bonds_made": "3 In–O, 1 Ga–O and 1 Zn–O"}, "atoms_within_3.5_Å_xyz": "In 0.23 -1.86 -1.12; O -1.80 -1.07 1.66; O 0.74 -2.46 0.89; Ga -0.16 -1.58 2.28; O -0.35 -0.48 -2.77; In -0.36 2.89 -0.61; O 1.29 2.11 -1.67; O 2.14 -1.21 -1.85; O -1.59 2.40 1.09; Zn 1.33 0.58 -2.85; O -1.71 1.94 -1.93; O 0.75 -0.32 3.16; Ga -2.04 0.31 -2.62; O 3.11 0.99 0.79", "formation_energy_eV": {"r²SCAN": 4.27, "HSE06": 4.67, "DD-PBE0": 5.71, "HISS": 5.87, "HSE06, relaxed": 4.74}, "of_which_the_images'_correction_in_r²SCAN_eV": 0.44, "a_lower_form_one_hop_away": {"hop": "the vacancy moves", "barrier_in_r²SCAN_eV": 0.87, "formation_energy_eV": {"r²SCAN": 3.93, "HSE06": 4.22, "DD-PBE0": 5.24, "HISS": 5.31, "HSE06, relaxed": 4.27}}}, {"charge": "+1", "starting_structures": "4, of which 1 gave electrons to the conduction band", "trapped_electrons": {"of_the_highest_filled_level": "In with 4 O has 33% (and gains 0.49 e), In with 4 O has 12% (and gains 0.16 e)", "closest_of_those_metals": "In–In at 3.59 Å, against 3.80 in the perfect film"}, "film's_change": {"furthest_move": "Ga by 1.03 Å", "move_over_0.5_Å": "1 Ga and 2 O", "bonds_broken": "1 In–O", "bonds_made": "1 In–O and 1 Ga–O"}, "trapped_electrons'_Kohn–Sham_level_eV": {"r²SCAN": -1.28, "HSE06": -1.9, "DD-PBE0": -2.91, "HISS": -2.48, "HSE06, relaxed": -1.9}, "formation_energy_eV": {"r²SCAN": 4.33, "HSE06": 4.46, "DD-PBE0": 5.02, "HISS": 5.25, "HSE06, relaxed": 4.49}, "of_which_the_images'_correction_in_r²SCAN_eV": 0.15}, {"charge": "0", "starting_structures": "29", "trapped_electrons": {"of_the_highest_filled_level": "In with 3 O has 24% (and gains 0.71 e), In with 4 O has 17% (and gains 0.44 e)", "closest_of_those_metals": "In–In at 2.91 Å, against 3.80 in the perfect film"}, "film's_change": {"furthest_move": "Ga by 1.07 Å", "move_over_0.5_Å": "1 Ga, 2 O and 1 In", "bonds_broken": "1 In–O", "bonds_made": "1 Ga–O and 1 Zn–O"}, "atoms_within_3.5_Å_xyz": "In 0.11 -1.15 -0.69; In -0.20 1.73 -0.34; O -1.79 -1.10 1.75; O 0.83 -2.42 1.09; Ga -0.16 -1.60 2.41; O 1.46 1.94 -1.67; O 2.00 -1.21 -1.89; O -1.58 2.48 1.08; O -0.97 -2.83 -1.19; O -0.38 -0.31 -3.22; O -1.56 2.05 -2.06; Zn 1.31 0.56 -3.02; O 3.10 0.99 0.81; O 0.65 -0.31 3.35; O 1.08 3.09 1.04; Zn 3.34 -0.17 -0.86; Ga -2.00 0.44 -2.80", "trapped_electrons'_Kohn–Sham_level_eV": {"r²SCAN": -1.42, "HSE06": -2.13, "DD-PBE0": -3.13, "HISS": -2.69, "HSE06, relaxed": -2.2}, "formation_energy_eV": {"r²SCAN": 3.35, "HSE06": 3.12, "DD-PBE0": 3.21, "HISS": 3.55, "HSE06, relaxed": 3.12}}], "level_(+2/0)_from_the_conduction_edge_eV": {"r²SCAN": -0.46, "HSE06": -0.77, "DD-PBE0": -1.25, "HISS": -1.16, "HSE06, relaxed": -0.81}, "that_level_with_the_lower_forms_one_hop_away_eV": {"r²SCAN": -0.29, "HSE06": -0.55, "DD-PBE0": -1.02, "HISS": -0.88, "HSE06, relaxed": -0.58}, "stable_charge_at_the_conduction_edge,_before_any_hop": {"r²SCAN": "0", "HSE06": "0", "DD-PBE0": "0", "HISS": "0", "HSE06, relaxed": "0"}, "those_methods_agree_on_it": true, "levels_with_every_charge_at_the_chosen_site_eV": {"(+2/+1)": {"r²SCAN": 0.06, "HSE06": -0.21, "DD-PBE0": -0.69, "HISS": -0.62, "HSE06, relaxed": -0.24}, "(+1/0)": {"r²SCAN": -0.98, "HSE06": -1.34, "DD-PBE0": -1.82, "HISS": -1.7, "HSE06, relaxed": -1.38}}, "correlation_energy_U_there,_the_second_electron's_level_less_the_first's_eV": {"r²SCAN": -1.04, "HSE06": -1.13, "DD-PBE0": -1.13, "HISS": -1.09, "HSE06, relaxed": -1.13}, "note_on_the_runs": "A run of rough relaxations has up to four, with the time of all and the steps of the longest.", "run_times": ["rough r²SCAN relaxations of a search, in our DFT code, 33 runs (167 to 168 atoms): 104 to 569 s each on 8 vCPUs (AMD EPYC, Intel Xeon).", "relaxations with a learned potential, and not DFT, 2 runs (167 atoms): 4 to 6 s each on one shared H100.", "r²SCAN relaxation and single point, in our DFT code, 3 runs (167 atoms): 167 to 269 s each on 8 vCPUs (AMD EPYC, Intel Xeon).", "single points in HSE06, DD-PBE0, HISS, with the search for lower states, in our DFT code, 4 runs (167 to 168 atoms): 38 to 100 s each on one H200.", "HSE06 relaxation and single point, in our DFT code, 3 runs (167 to 168 atoms): 26 to 45 s each on one H200.", "rough r²SCAN relaxations of a search, in our DFT code (167 atoms): 423 s on 4 vCPUs (AMD EPYC).", "HSE06 relaxation and single point, in our DFT code (167 atoms): 24 s on one H100.", "the molecule O₂ in each method, in our DFT code (2 atoms): 68 s on one H200.", "r²SCAN force constants by finite differences, in our DFT code (168 atoms): 271 s on 8 vCPUs (AMD EPYC).", "rough r²SCAN relaxations of a search, in our DFT code (168 atoms): 10 s on one H200.", "r²SCAN relaxation and single point, in our DFT code (168 atoms): 14 s on one H200.", "single points in r²SCAN, HSE06, DD-PBE0, HISS, with the search for lower states, in our DFT code (168 atoms): 137 s on one H200.", "single points in HSE06, with the search for lower states, in our DFT code (168 atoms): 41 s on one H200."]}